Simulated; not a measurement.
{"material": "amorphous SiO₂/largely crystalline HfO₂ with an oxide layer of 75% Ge and 25% Pr", "family": "dipole layers between amorphous silica and largely crystalline hafnia", "design": {"dopant": "Ge", "codopant": "Pr", "share": 25}, "added_cations_1e14_per_cm2": {"Ge": 5.44, "Pr": 1.81}, "method": "Learned potentials made this structure. NEP89 quenched the two films, and PET-MAD relaxed them, and then, with every mass set to 25 u, melted the middle of the stack at 5000 K, held it at 3200 K for 4.5 ps, cooled it to 1400 K in 9 ps and then to 100 K, and relaxed it. r²SCAN in our DFT code at 500 eV (PAW, Γ point, dipole correction) then relaxed it for up to 12 steps, towards 0.12 eV/Å. Atoms tagged 0 stayed where the potentials put them, and those tagged 2 moved as one body. The undoped stacks' and crystalline oxides' values were calculated beforehand in our DFT code, with the same PAW files. A threshold shift is the vacuum step of a blank, which is the same stack with a layer of HfO₂, less this stack's. The learned potential is poor for open 4f shells, so it melted La in place of Pr, and only the DFT relaxation tells the two apart. There Pr is trivalent, with its 4f electrons held in the core, so their levels are left out of the gap.", "check_against_measurements": "This method missed its check: for six elements, differences between mean shifts were 0.32 V off, where 0.25 was allowed and predicting no change gives 0.44. That supports a large change's direction, and not its size. The other quantities are unchecked. No measured shift was compared for Ge. No measured shift was compared for Pr.", "limits": "There is no silicon channel, gate metal or fixed charge, and the layer was put at the interface by hand. The potentials have no explicit long-range electrostatics. PET-MAD's energies favour large dipoles more than r²SCAN's do, so it probably exaggerates differences between layers. The slab's free faces can set its gap. The melt's height is fixed by an assumed volume for each oxide, which the added thickness mostly repeats.", "note": "This is one small glass. Its step scatters from glass to glass by 0.6 to 1.2 V, depending on the layer, so only the mean of many is a prediction. A state's shares are as our DFT code divides it among the atoms, and another division would give other shares.", "caution": "Some of these results are doubtful; see the notes after them.", "zero_of_the_shifts": "The blank only adds HfO₂ to HfO₂, which should shift nothing, yet its vacuum step lies 0.26 ± 0.05 V from that of the stack with no layer, for an unknown cause. So the zero of these shifts is unsure by about that much, and those from the blank were mostly more negative than the measured ones. This layer's mean shift is negative from the blank and positive from the stack with no layer, so the calculation doesn't show which way it moves a threshold.", "threshold_shift_of_all_cells_V": {"mean": -0.194, "standard_error": 0.071, "cells": 126, "mean_from_the_stack_with_no_layer": 0.079}, "r2SCAN": {"vacuum_step_hafnia_less_silica_eV": 0.016, "slab_gap_eV": 3.305, "highest_filled_state_shares": {"Si": 0.0, "O": 0.95, "Hf": 0.04, "Ge": 0.0, "Pr": 0.0}, "lowest_empty_state_shares": {"Si": 0.07, "O": 0.6, "Hf": 0.02, "Ge": 0.25, "Pr": 0.06}, "threshold_shift_V": -1.799, "largest_force_left_eV_per_angstrom": 0.096, "dopants": {"Ge": {"effective_coordination_number": 4.21, "oxygen_bond_angstrom": 1.776, "share_of_its_oxygens_on_Si": 0.39, "share_of_its_oxygens_on_Hf": 0.43}, "Pr": {"effective_coordination_number": 3.83, "oxygen_bond_angstrom": 2.296, "share_of_its_oxygens_on_Si": 0.38, "share_of_its_oxygens_on_Hf": 0.62}}, "Si_O_Si_bridges": 42, "oxygens_on_one_Si": 12, "O_O_bonds": 0}, "structure_from_the_learned_potentials": {"cell_angstrom": [10.5, 10.5, 29.0], "elements": "Si Si Si O O Si O Si O O O O O Si O Si O Si O O O Si O O Si O O O O O Si Si Si O Si Si O Si O O O O Si O Si O O O O O Si Si O O O Si Si O O O Si O O Si O O O O O O O O O O Hf O Hf Hf Hf O O Hf O O O O O O Hf Hf O Hf Hf O O Hf Hf O O Hf Hf Hf O O O Hf O Hf O Hf Hf O O O O O Hf O O Hf O O O O O O O O O O Hf O O O O O Hf O O Hf O O O Hf O O O O O Ge O Ge O O Pr O O O Ge Ge Ge O O Pr O O Ge", "tags": "01111111100001010101110111110010001100111110011111000000000100001001011121112222112112211221212212122121211122121112112211112121121122212122222111111111111111111111111", "positions_angstrom": [[6.223, 4.49, 6.422], [5.36, 4.406, 9.184], [9.242, 2.085, 10.729], [5.569, 2.012, 12.569], [9.067, 5.994, 12.144], [2.521, 5.481, 9.562], [1.122, 4.921, 9.025], [8.85, 5.549, 13.694], [2.636, 5.212, 11.182], [4.187, 0.811, 5.772], [7.568, 8.087, 5.873], [6.368, 3.982, 7.95], [7.666, 4.291, 5.674], [7.06, 9.143, 11.825], [9.73, 7.758, 7.355], [7.056, 6.578, 15.836], [4.166, 2.169, 7.966], [8.227, 2.472, 13.594], [9.373, 4.705, 7.609], [10.476, 1.227, 11.48], [3.201, 2.811, 11.871], [4.611, 2.225, 11.313], [4.89, 8.663, 6.227], [6.103, 6.163, 18.431], [9.254, 7.301, 11.213], [5.997, 5.728, 9.886], [8.367, 6.977, 9.881], [6.911, 10.256, 10.673], [3.679, 10.112, 8.065], [10.27, 10.38, 7.082], [7.48, 0.136, 9.208], [9.988, 9.17, 8.096], [6.169, 7.696, 6.682], [6.127, 0.39, 8.247], [6.764, 7.128, 9.718], [2.328, 4.094, 12.311], [9.416, 6.224, 5.325], [9.2, 7.764, 5.82], [9.785, 3.433, 10.019], [3.82, 4.837, 8.815], [6.416, 9.626, 13.204], [0.289, 7.581, 10.805], [1.55, 8.253, 9.994], [8.571, 9.499, 8.773], [10.389, 3.931, 8.621], [6.257, 7.834, 11.155], [8.427, 1.421, 9.494], [8.266, 2.368, 11.969], [2.531, 7.087, 9.428], [9.891, 0.896, 18.065], [9.216, 4.729, 5.978], [3.746, 9.859, 6.445], [6.428, 7.874, 8.306], [5.076, 3.48, 5.817], [2.205, 9.547, 5.905], [0.645, 10.102, 5.749], [0.906, 2.618, 6.08], [0.977, 9.071, 8.716], [0.717, 1.18, 5.277], [5.356, 3.349, 10.397], [3.995, 2.358, 6.346], [5.842, 6.102, 6.384], [2.51, 2.918, 5.954], [4.596, 0.791, 8.728], [4.365, 0.973, 10.305], [0.59, 2.769, 7.699], [10.373, 3.712, 5.403], [2.389, 9.26, 10.926], [10.183, 8.895, 5.054], [8.605, 8.62, 11.941], [8.159, 4.077, 13.831], [0.82, 0.13, 16.273], [9.779, 4.682, 22.124], [5.389, 6.625, 15.5], [7.929, 4.902, 18.528], [2.3, 6.807, 15.426], [1.03, 0.548, 22.417], [6.279, 8.456, 23.514], [2.775, 3.209, 23.516], [6.279, 9.93, 22.125], [3.198, 3.901, 19.138], [9.687, 2.085, 19.754], [6.278, 1.957, 21.931], [3.446, 6.138, 18.027], [10.022, 8.674, 18.129], [4.527, 1.913, 23.889], [1.029, 1.918, 23.889], [4.523, 1.328, 20.296], [6.388, 1.978, 19.78], [9.778, 3.211, 23.516], [2.78, 9.932, 22.131], [9.784, 7.436, 19.718], [6.276, 3.208, 23.516], [9.736, 2.073, 14.229], [1.029, 7.166, 23.89], [9.782, 8.46, 23.518], [4.576, 0.171, 17.142], [2.779, 1.96, 21.931], [7.573, 6.464, 14.204], [4.528, 0.546, 22.416], [4.526, 5.794, 22.41], [0.258, 2.205, 16.621], [6.282, 7.206, 21.927], [4.494, 5.966, 20.359], [8.024, 1.913, 23.887], [1.07, 9.903, 18.5], [5.862, 3.726, 18.752], [2.667, 2.009, 19.729], [8.03, 7.163, 23.883], [1.028, 5.799, 22.413], [6.194, 7.532, 19.905], [1.025, 4.36, 23.943], [8.058, 3.299, 19.812], [1.241, 6.008, 20.099], [0.998, 0.75, 20.178], [4.527, 4.354, 23.937], [1.044, 4.564, 18.572], [6.211, 0.899, 18.086], [9.785, 1.962, 21.933], [2.779, 8.458, 23.516], [3.933, 0.102, 13.028], [4.993, 0.962, 15.373], [1.659, 2.468, 17.84], [8.049, 0.807, 20.264], [8.027, 4.355, 23.939], [8.007, 6.06, 20.269], [9.781, 9.932, 22.129], [1.074, 8.588, 20.112], [9.718, 3.407, 17.91], [6.278, 4.68, 22.124], [2.805, 7.471, 19.794], [2.406, 8.393, 17.97], [4.53, 7.161, 23.883], [2.777, 7.209, 21.929], [9.789, 7.212, 21.93], [2.974, 0.461, 18.348], [8.027, 5.794, 22.412], [4.504, 8.529, 19.982], [2.775, 4.682, 22.128], [8.028, 0.544, 22.416], [4.531, 9.603, 23.941], [8.027, 9.604, 23.942], [1.031, 9.608, 23.946], [3.72, 7.627, 16.588], [2.7, 4.813, 13.734], [7.673, 7.928, 16.377], [1.763, 1.486, 14.222], [10.298, 5.751, 14.374], [3.806, 7.72, 12.85], [5.613, 0.682, 13.767], [7.897, 8.506, 19.574], [4.621, 4.99, 18.861], [1.132, 4.253, 16.228], [7.596, 5.229, 16.539], [7.999, 9.734, 17.601], [0.806, 3.326, 20.082], [9.82, 5.846, 18.452], [7.266, 1.44, 14.314], [1.423, 5.413, 14.972], [1.904, 10.298, 14.946], [0.547, 1.9, 13.025], [1.495, 9.357, 13.526], [5.234, 8.857, 17.285], [5.134, 6.198, 13.195], [0.816, 3.565, 12.505], [3.269, 9.527, 15.711], [3.0, 9.227, 12.562]]}, "structure_after_r2SCAN": {"cell_angstrom": [10.5, 10.5, 29.0], "elements": "Si Si Si O O Si O Si O O O O O Si O Si O Si O O O Si O O Si O O O O O Si Si Si O Si Si O Si O O O O Si O Si O O O O O Si Si O O O Si Si O O O Si O O Si O O O O O O O O O O Hf O Hf Hf Hf O O Hf O O O O O O Hf Hf O Hf Hf O O Hf Hf O O Hf Hf Hf O O O Hf O Hf O Hf Hf O O O O O Hf O O Hf O O O O O O O O O O Hf O O O O O Hf O O Hf O O O Hf O O O O O Ge O Ge O O Pr O O O Ge Ge Ge O O Pr O O Ge", "tags": "01111111100001010101110111110010001100111110011111000000000100001001011121112222112112211221212212122121211122121112112211112121121122212122222111111111111111111111111", "positions_angstrom": [[6.223, 4.49, 6.422], [5.363, 4.412, 9.178], [9.252, 2.055, 10.653], [5.591, 2.054, 12.548], [9.102, 5.897, 11.994], [2.537, 5.473, 9.503], [1.134, 4.91, 8.986], [8.84, 5.495, 13.547], [2.665, 5.173, 11.108], [4.187, 0.811, 5.772], [7.568, 8.087, 5.873], [6.368, 3.982, 7.95], [7.666, 4.291, 5.674], [7.112, 9.122, 11.816], [9.73, 7.758, 7.355], [6.999, 6.53, 15.593], [4.166, 2.169, 7.966], [8.265, 2.401, 13.519], [9.373, 4.705, 7.609], [10.512, 1.198, 11.335], [3.185, 2.777, 11.821], [4.61, 2.208, 11.305], [4.89, 8.663, 6.227], [6.009, 6.113, 18.126], [9.291, 7.257, 11.151], [6.012, 5.723, 9.892], [8.389, 6.975, 9.814], [6.971, 10.262, 10.679], [3.679, 10.112, 8.065], [10.27, 10.38, 7.082], [7.482, 0.139, 9.198], [9.988, 9.17, 8.096], [6.169, 7.696, 6.682], [6.127, 0.39, 8.247], [6.785, 7.125, 9.708], [2.313, 4.067, 12.238], [9.416, 6.224, 5.325], [9.2, 7.764, 5.82], [9.765, 3.443, 10.003], [3.845, 4.85, 8.75], [6.505, 9.635, 13.195], [0.33, 7.544, 10.763], [1.583, 8.235, 9.958], [8.571, 9.499, 8.773], [10.389, 3.931, 8.621], [6.29, 7.844, 11.121], [8.426, 1.439, 9.405], [8.275, 2.266, 11.899], [2.543, 7.072, 9.35], [9.745, 0.843, 17.766], [9.216, 4.729, 5.978], [3.746, 9.859, 6.445], [6.428, 7.874, 8.306], [5.076, 3.48, 5.817], [2.205, 9.547, 5.905], [0.645, 10.102, 5.749], [0.906, 2.618, 6.08], [0.977, 9.071, 8.716], [0.717, 1.18, 5.277], [5.329, 3.361, 10.389], [3.995, 2.358, 6.346], [5.842, 6.102, 6.384], [2.51, 2.918, 5.954], [4.596, 0.791, 8.728], [4.387, 0.963, 10.294], [0.59, 2.769, 7.699], [10.373, 3.712, 5.403], [2.466, 9.249, 10.819], [10.183, 8.895, 5.054], [8.644, 8.556, 11.912], [8.253, 3.998, 13.729], [0.749, 0.065, 16.045], [9.672, 4.642, 21.829], [5.334, 6.566, 15.27], [7.829, 4.846, 18.262], [2.234, 6.871, 15.196], [0.923, 0.507, 22.122], [6.172, 8.416, 23.219], [2.668, 3.169, 23.222], [6.172, 9.89, 21.83], [3.088, 3.866, 18.833], [9.58, 2.04, 19.482], [6.171, 1.917, 21.637], [3.358, 6.108, 17.737], [9.948, 8.62, 17.862], [4.42, 1.873, 23.594], [0.922, 1.878, 23.594], [4.426, 1.306, 19.982], [6.296, 1.952, 19.511], [9.671, 3.171, 23.222], [2.673, 9.892, 21.836], [9.7, 7.386, 19.438], [6.168, 3.168, 23.221], [9.786, 1.97, 14.103], [0.922, 7.126, 23.595], [9.675, 8.42, 23.223], [4.53, 0.132, 16.989], [2.672, 1.92, 21.636], [7.489, 6.365, 13.945], [4.421, 0.506, 22.121], [4.419, 5.754, 22.115], [0.124, 2.14, 16.391], [6.175, 7.166, 21.632], [4.402, 5.914, 20.06], [7.917, 1.873, 23.593], [0.986, 9.852, 18.242], [5.754, 3.672, 18.455], [2.557, 1.982, 19.451], [7.922, 7.123, 23.588], [0.921, 5.759, 22.119], [6.093, 7.482, 19.609], [0.918, 4.32, 23.648], [7.954, 3.268, 19.553], [1.12, 5.986, 19.805], [0.881, 0.718, 19.884], [4.42, 4.314, 23.643], [0.924, 4.523, 18.306], [6.194, 0.851, 17.832], [9.678, 1.922, 21.638], [2.672, 8.418, 23.221], [4.054, 0.07, 12.836], [4.941, 0.994, 15.253], [1.534, 2.402, 17.583], [7.956, 0.768, 19.976], [7.92, 4.315, 23.644], [7.893, 6.02, 19.973], [9.674, 9.892, 21.835], [0.991, 8.554, 19.847], [9.6, 3.36, 17.642], [6.171, 4.64, 21.829], [2.711, 7.431, 19.523], [2.356, 8.38, 17.708], [4.423, 7.121, 23.588], [2.67, 7.169, 21.635], [9.682, 7.172, 21.636], [2.879, 0.434, 18.082], [7.92, 5.754, 22.117], [4.405, 8.486, 19.718], [2.668, 4.642, 21.833], [7.921, 0.504, 22.122], [4.424, 9.563, 23.646], [7.92, 9.564, 23.647], [0.924, 9.568, 23.652], [3.701, 7.613, 16.362], [2.69, 4.794, 13.643], [7.633, 7.881, 16.07], [1.83, 1.426, 14.03], [10.252, 5.818, 14.252], [3.826, 7.67, 12.703], [5.638, 0.675, 13.703], [7.798, 8.459, 19.3], [4.518, 4.944, 18.558], [1.074, 4.26, 16.044], [7.532, 5.165, 16.257], [7.919, 9.687, 17.369], [0.695, 3.293, 19.813], [9.71, 5.802, 18.17], [7.295, 1.415, 14.278], [1.381, 5.447, 14.829], [1.881, 10.248, 14.779], [0.594, 1.846, 12.881], [1.536, 9.325, 13.342], [5.228, 8.818, 17.088], [5.108, 6.053, 13.034], [0.801, 3.54, 12.419], [3.29, 9.507, 15.484], [3.083, 9.197, 12.454]]}, "notes_on_the_results": {"known_limit": "Where our DFT code holds a lanthanide's 4f shell in the core, it uses pslibrary's PAW files with an added f projector. That projector was set by agreement with VASP, so a repeat in VASP isn't wholly independent. "}, "run_times": ["melt and quench of 2 cells with the learned potential PET-MAD, 64 runs (167 atoms): 2,354 to 7,652 s each on 4 vCPUs (AMD EPYC, Intel Xeon).", "r²SCAN relaxation in our DFT code, 128 runs (167 atoms): 115 to 1,089 s each on 16 vCPUs (AMD EPYC, Intel Xeon).", "HSE06 single point in our DFT code, 4 runs (167 atoms): 449 to 905 s each on 16 vCPUs (AMD EPYC, Intel Xeon)."]}